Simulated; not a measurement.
{"material": "Cu₃Au(111) on NiSi(210) (MnP structure)", "family": "metal films on silicides and a germanide", "design": {"metal": "Cu3Au(111)", "substrate": "NiSi(210)"}, "interface": "Cu₃Au(111) on NiSi(210) (MnP structure)", "metal_structure": "L1₂", "model": "A clean film on a clean face, at 0 K. It is strained to a common cell with at least six of its atoms to a layer, and never to a smaller one or a multiple of that, even where the two lattices match, so it usually meets the face at many different sites. The work of adhesion is the work to part them, or twice the metal's surface energy if that is less. The contact angle follows from it by the Young–Dupré equation.", "method": "r²SCAN+rVV10 with PAW at 450 eV, in the DFT code. The learned potential PET-MAD searched for the face's reconstruction and the film's placing, and DFT relaxed the lowest that it found, with the ceramic's lower half held and the film's outer layers rigid. There is no dipole correction. Each material's crystal and surface energy, and an insulator's band edges, were calculated once beforehand, and aren't among this design's timed runs.", "check_against_measurements": {"summary": "No measurement of wetting was found for these crystals, so the values are unchecked. On insulating oxides and halides, the same method's changes were 0.73 J/m² off, against 0.84 for predicting none.", "properties": {}}, "warnings": ["To fit the cell, the film is strained by over 7% in one direction, far more than a thick film would hold. The work to part is that strained film's, while the metal's surface energy, which sets the contact angle and caps the work of adhesion, is the unstrained one.", "The film is perfectly ordered, and none of its elements is let gather at a face. Its contact angle is only formal."], "work_of_adhesion_J_per_m2": 3.08, "work_to_part_J_per_m2": 3.08, "work_to_part_before_sides_relax_J_per_m2": 3.68, "work_to_part_by_PET_MAD_J_per_m2": 2.46, "given_back_as_sides_relax_J_per_m2": {"film": 0.47, "ceramic": 0.12}, "contact_angle_degrees": 27, "metal_surface_energy_J_per_m2": 1.63, "ceramic_surface_energy_mean_of_both_faces_J_per_m2": 2.23, "first_layer_above_highest_ceramic_atom_angstrom": 1.55, "first_layer_to_nearest_ceramic_atom": {"Au–Si": {"least_angstrom": 3.04, "mean_angstrom": 3.04, "film_atoms": 2, "film_atoms_near_the_least": 2, "near_means_within_angstrom": 0.35}, "Au–Ni": {"least_angstrom": 2.66, "mean_angstrom": 2.66, "film_atoms": 2, "film_atoms_near_the_least": 2, "near_means_within_angstrom": 0.35}, "Cu–Si": {"least_angstrom": 2.25, "mean_angstrom": 2.34, "film_atoms": 6, "film_atoms_near_the_least": 6, "near_means_within_angstrom": 0.35}, "Cu–Ni": {"least_angstrom": 2.51, "mean_angstrom": 2.58, "film_atoms": 6, "film_atoms_near_the_least": 6, "near_means_within_angstrom": 0.35}}, "in_the_top_angstrom_of_a_cell_of_the_bare_face": "2 Si and 2 Ni", "area_angstrom2": 46.6, "film_principal_strains": [0.0559, -0.0768], "angle_as_laid_between_film_shortest_in_plane_bond_and_face_shortest_repeat_degrees": 0.0, "k_mesh": [5, 3, 1], "crystals": ["NiSi is indexed in Pnma, with a = 5.106 Å, b = 3.337 Å, c = 5.549 Å, as DFT relaxed it. It started from the Crystallography Open Database's entry 2300558, which PET-MAD relaxed first.", "Cu₃Au is indexed in Pm-3m, with a = 3.716 Å, as DFT relaxed it. It started from the Crystallography Open Database's entry 9013496, which PET-MAD relaxed first."], "structure_relaxed_by_PET_MAD": {"cell_angstrom": [[0.0, 5.549, 0.0], [-8.403, 0.0, 0.0], [0.0, 0.0, 28.761]], "elements": ["Si", "Si", "Ni", "Ni", "Ni", "Ni", "Si", "Si", "Si", "Si", "Ni", "Ni", "Ni", "Ni", "Si", "Si", "Si", "Si", "Ni", "Ni", "Ni", "Ni", "Si", "Si", "Si", "Si", "Ni", "Ni", "Ni", "Ni", "Si", "Si", "Si", "Si", "Ni", "Ni", "Ni", "Ni", "Si", "Si", "Cu", "Cu", "Cu", "Cu", "Cu", "Cu", "Au", "Au", "Cu", "Cu", "Cu", "Cu", "Cu", "Cu", "Au", "Au", "Cu", "Cu", "Cu", "Cu", "Cu", "Cu", "Au", "Au", "Cu", "Cu", "Cu", "Cu", "Cu", "Cu", "Au", "Au"], "positions_angstrom": [[-2.655, 2.029, 5.5], [-6.857, 0.744, 5.5], [-4.656, 1.026, 5.808], [-0.455, 1.747, 5.809], [-5.926, 4.63, 6.818], [-1.725, 3.692, 6.818], [-7.805, 3.372, 6.86], [-3.604, 4.95, 6.86], [-5.48, 2.402, 7.312], [-1.278, 0.37, 7.312], [-7.364, 1.062, 7.772], [-3.162, 1.711, 7.771], [-0.192, 4.503, 8.78], [-4.393, 3.82, 8.78], [-2.095, 3.237, 9.03], [-6.296, 5.085, 9.03], [-8.058, 2.309, 9.457], [-3.857, 0.465, 9.457], [-1.559, 1.045, 9.715], [-5.76, 1.729, 9.715], [-2.829, 4.495, 10.821], [-7.031, 3.828, 10.821], [-4.714, 3.21, 11.043], [-0.512, 5.114, 11.044], [-2.273, 2.292, 11.518], [-6.473, 0.481, 11.519], [-4.17, 1.03, 11.747], [0.03, 1.743, 11.746], [-5.42, 4.488, 12.785], [-1.218, 3.834, 12.785], [-7.34, 3.224, 13.145], [-3.138, 5.096, 13.147], [-4.964, 2.252, 13.528], [-0.762, 0.523, 13.529], [-6.87, 1.055, 13.806], [-2.67, 1.72, 13.805], [-8.119, 4.565, 14.783], [-3.919, 3.756, 14.785], [-1.629, 3.318, 14.997], [-5.828, 5.006, 14.998], [-1.016, 4.301, 16.94], [-5.167, 1.66, 15.857], [-2.97, 2.685, 16.85], [-7.172, 0.092, 16.85], [-0.963, 1.115, 15.857], [-5.216, 4.025, 16.939], [-3.234, 0.074, 16.63], [-7.434, 2.704, 16.631], [-2.571, 1.305, 18.914], [-6.778, 4.102, 18.934], [-4.71, 0.006, 18.916], [-0.508, 2.775, 18.918], [-2.577, 4.229, 18.934], [-6.772, 1.475, 18.914], [-4.619, 2.72, 18.971], [-0.418, 0.061, 18.97], [-4.101, 4.166, 21.116], [-8.302, 1.392, 21.116], [-2.0, 0.005, 21.116], [-6.202, 2.779, 21.116], [-4.101, 1.392, 21.116], [-8.302, 4.166, 21.116], [-2.0, 2.779, 21.116], [-6.202, 0.005, 21.116], [-1.3, 4.166, 23.261], [-5.501, 1.392, 23.261], [-3.401, 2.779, 23.261], [-7.602, 0.005, 23.261], [-1.3, 1.392, 23.261], [-5.501, 4.166, 23.261], [-3.401, 0.005, 23.261], [-7.602, 2.779, 23.261]]}, "structure_relaxed_by_DFT": {"cell_angstrom": [[0.0, 5.549, 0.0], [-8.403, 0.0, 0.0], [0.0, 0.0, 28.761]], "elements": ["Si", "Si", "Ni", "Ni", "Ni", "Ni", "Si", "Si", "Si", "Si", "Ni", "Ni", "Ni", "Ni", "Si", "Si", "Si", "Si", "Ni", "Ni", "Ni", "Ni", "Si", "Si", "Si", "Si", "Ni", "Ni", "Ni", "Ni", "Si", "Si", "Si", "Si", "Ni", "Ni", "Ni", "Ni", "Si", "Si", "Cu", "Cu", "Cu", "Cu", "Cu", "Cu", "Au", "Au", "Cu", "Cu", "Cu", "Cu", "Cu", "Cu", "Au", "Au", "Cu", "Cu", "Cu", "Cu", "Cu", "Cu", "Au", "Au", "Cu", "Cu", "Cu", "Cu", "Cu", "Cu", "Au", "Au"], "positions_angstrom": [[-2.655, 2.029, 5.5], [-6.857, 0.744, 5.5], [-4.656, 1.026, 5.808], [-0.455, 1.747, 5.809], [-5.926, 4.63, 6.818], [-1.725, 3.692, 6.818], [-7.805, 3.372, 6.86], [-3.604, 4.95, 6.86], [-5.48, 2.402, 7.312], [-1.278, 0.37, 7.312], [-7.364, 1.062, 7.772], [-3.162, 1.711, 7.771], [-0.192, 4.503, 8.78], [-4.393, 3.82, 8.78], [-2.095, 3.237, 9.03], [-6.296, 5.085, 9.03], [-8.058, 2.309, 9.457], [-3.857, 0.465, 9.457], [-1.559, 1.045, 9.715], [-5.76, 1.729, 9.715], [-2.826, 4.502, 10.813], [-7.028, 3.821, 10.814], [-4.716, 3.212, 11.038], [-0.514, 5.11, 11.038], [-2.287, 2.289, 11.51], [-6.488, 0.484, 11.51], [-4.185, 1.031, 11.741], [0.016, 1.742, 11.741], [-5.442, 4.492, 12.776], [-1.24, 3.829, 12.776], [-7.342, 3.216, 13.121], [-3.141, 5.104, 13.121], [-4.967, 2.276, 13.524], [-0.766, 0.495, 13.524], [-6.874, 1.06, 13.784], [-2.672, 1.712, 13.784], [-8.083, 4.549, 14.753], [-3.882, 3.772, 14.754], [-1.581, 3.274, 14.984], [-5.783, 5.045, 14.984], [-1.026, 4.323, 16.892], [-5.161, 1.669, 15.848], [-2.954, 2.683, 16.82], [-7.155, 0.091, 16.819], [-0.958, 1.104, 15.847], [-5.227, 3.999, 16.892], [-3.25, 0.065, 16.574], [-7.452, 2.71, 16.574], [-2.563, 1.291, 18.867], [-6.779, 4.076, 18.879], [-4.719, 0.011, 18.834], [-0.516, 2.767, 18.835], [-2.577, 4.251, 18.879], [-6.764, 1.486, 18.866], [-4.603, 2.716, 18.9], [-0.402, 0.062, 18.899], [-4.102, 4.165, 21.021], [-8.304, 1.39, 21.021], [-2.002, 0.003, 21.021], [-6.203, 2.778, 21.021], [-4.102, 1.391, 21.021], [-8.304, 4.165, 21.021], [-2.002, 2.778, 21.021], [-6.203, 0.003, 21.021], [-1.301, 4.165, 23.167], [-5.503, 1.39, 23.167], [-3.402, 2.778, 23.167], [-7.604, 0.003, 23.167], [-1.301, 1.39, 23.167], [-5.503, 4.165, 23.167], [-3.402, 0.003, 23.167], [-7.604, 2.778, 23.167]]}, "run_times": ["search of a film's placings with PET-MAD (72 atoms): 76 s on 16 vCPUs (AMD EPYC).", "r²SCAN+rVV10 relaxation of a slab, 5 runs (32 to 72 atoms): 96 to 616 s each on 16 vCPUs (Intel Xeon)."]}